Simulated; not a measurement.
{"conductor": "Ir (fcc)", "grain_boundary": "asymmetric 41.0° boundary (1 -11 7)/(3 -3 1) (Σ57)", "series": ["Asymmetric high-angle grain boundaries in Ir (fcc)", "The asymmetric 41.0° boundary (1 -11 7)/(3 -3 1) (Σ57) in cubic conductors"], "method_of_the_energies": "Plane-wave PAW DFT in our DFT code, at 0 K, without vibrations or spin–orbit coupling. The periodic cell has 204 atoms, and two boundaries about 15 Å apart, which an inversion makes alike. r²SCAN relaxed its atoms (to 0.015 eV/Å, on a coarser mesh, and without the program's test for saddles) and its third vector. The energies are single points on a mesh of 20 k-points in the whole zone, in a single layer along the normal, with a Gaussian smearing of 0.15 eV extrapolated to none, and with the search for lower electronic states on. Those in PBEsol and RPBE are on r²SCAN's structures, scaled evenly to each method's own bulk volume. The plane waves fade out smoothly around 570 eV in r²SCAN, 450 eV in PBEsol and 450 eV in RPBE. The boundary's energy is the excess over the perfect crystal, on the same k-points in the plane, so that much of their error cancels.", "method_of_the_resistance": "Landauer transmission at zero bias between two semi-infinite perfect crystals, from plane-wave PAW DFT in our DFT code, in r²SCAN, PBEsol, LAK (the meta-GGA of Lebeda, Aschebrock and Kümmel) and PBEsol+SOC (with spin–orbit coupling), all on one structure. The junction's potential comes from a slab of 306 atoms, with about 15 Å or more of each crystal, k-points that span 38 Å or more, a Gaussian smearing of 0.1 eV and no search for lower electronic states. Each crystal's potential comes from a bulk run of its own. The plane waves fade out smoothly around 570 eV in r²SCAN, 330 eV in PBEsol, 570 eV in LAK and 330 eV in PBEsol+SOC. The conductance per area, G, is averaged over the electrons' energies at 300 K, with the atoms at rest, and is summed over 50 inequivalent k-points in r²SCAN, on a fixed mesh of 12×8. With G₁ and G₂ the perfect crystals' ballistic conductances, the specific resistance is 1/G − (1/G₁ + 1/G₂)/2, a formula that takes the arriving electrons' directions to be randomised. 1 fΩ m² is 10⁻¹⁵ Ω m². The junction is one boundary of the periodic cell, cut midway to the next on each side, and not relaxed again. The program's second, refined self-consistent run was left out.", "structure_found_by": "Learned potentials only proposed the structures. 2 independent searches, and one more from their best, made 2,429 trials on the learned NEP89 and PET-MAD-XS, many with annealing, that varied the grains' slide and the boundary's number of atoms. The learned PET-MAD ranked the best. r²SCAN relaxed 5 candidates, and this is the lowest that ended soundly, as the relaxation's mesh ranked them. No larger repeat was tried, and the search kept the boundary to a layer about 10 Å thick.", "tests": "These tests began from our usual meshes, which have a single layer of k-points along the normal. We tested one randomly drawn high-angle boundary in each of nine conductors, in r²SCAN. Grains about 1.7 times as thick changed the energy by at most 3%. Outside MoSi2, they changed the resistance by 4% in Cu and by under 2% in the rest. In six, 18 Å of each crystal in place of 11, and a finer sum over k-points, each changed the resistance by under 1%. MoSi2's changed by 7% with a longer slab and by 2% with a finer sum. Searches twice as long, from other seeds, changed the energy by at most 1.9% for eight boundaries in elemental metals and eight in compounds, but two of their resistances by 5 and 9%. For one boundary each in CoAl, RhAl, IrAl, NiSi and NiSi2, 22 Å of each crystal in place of 15 changed the resistance by at most 0.4%, though a crystal's potential had strayed by up to 0.5 eV. On 15 ordered grain boundaries in 11 conductors, 25 Å of each crystal in the slab changed the resistance by at most 0.5%. As a second code, SIESTA with TBtrans repeated 21 of our smaller general boundaries and faults in PBEsol, on the same structures and by the same formula. Of those, 9 had guests, and all were drawn at random. Our DFT code's whole resistance differed from SIESTA's by a median 0.9%, and by at most 19%.", "lab_check": "This method missed its lab check. As a share of what measured polycrystals show for each boundary crossed, which is itself uncertain by up to twofold, the median resistance of three to five clean general boundaries was about 110% in Al, 30% in Cu and 30% in Ni. Against less certain measurements it was about 110% in Ag, 50% in Au and 90% in Mo. In Zn the search gave too few boundaries to compare. Earlier studies by this method missed too, as real boundaries in bulk metals resisted more than the calculated ones. These energies haven't been compared with measurements.", "geometry": {"chosen": "At random, from the boundaries with unlike planes on the two sides that fit a small periodic cell, are turned by over 15° and lie over 10° from a symmetric one, leaving out those near Σ3 to Σ11. It stands for a general boundary, but isn't a draw from a real film's.", "lower grain": {"plane": "(1 -11 7)", "along_x": "[4 1 1]"}, "upper grain": {"plane": "(3 -3 1)", "along_x": "[1 1 0]"}, "disorientation_deg": 41.0, "that_smallest_equivalent_rotation's_axis_from_the_boundary's_normal_deg": 90, "sigma": 57, "largest_strain_of_either_grain_in_the_plane_percent": 0.0, "r²SCAN_lattice_constants_A": [3.845, 3.845, 3.845]}, "energy_J_m2": {"r²SCAN": 1.79, "PBEsol": 1.96, "RPBE": 1.64}, "resistance": {"r²SCAN": {"specific_resistance_fOhm_m2": 0.628, "conductance_per_fOhm_m2": 0.8904, "perfect_crystal's_ballistic_conductance_per_fOhm_m2": {"lower grain": 2.04, "upper grain": 2.0}, "percent_of_channels_reflected": {"lower grain": 56.4, "upper grain": 55.4}, "percent_that_must_reflect_for_want_of_a_channel_at_the_same_wavevector_of_this_cell": {"lower grain": 7.0, "upper grain": 5.0}, "change_in_the_resistance_on_every_other_k_point_percent": 0.9}, "PBEsol": {"specific_resistance_fOhm_m2": 0.612, "conductance_per_fOhm_m2": 0.9058, "perfect_crystal's_ballistic_conductance_per_fOhm_m2": {"lower grain": 2.05, "upper grain": 2.01}, "percent_of_channels_reflected": {"lower grain": 55.9, "upper grain": 55.0}, "percent_that_must_reflect_for_want_of_a_channel_at_the_same_wavevector_of_this_cell": {"lower grain": 6.0, "upper grain": 5.0}, "change_in_the_resistance_on_every_other_k_point_percent": 0.7}, "LAK": {"specific_resistance_fOhm_m2": 0.658, "conductance_per_fOhm_m2": 0.8601, "perfect_crystal's_ballistic_conductance_per_fOhm_m2": {"lower grain": 2.01, "upper grain": 1.96}, "percent_of_channels_reflected": {"lower grain": 57.1, "upper grain": 56.1}, "percent_that_must_reflect_for_want_of_a_channel_at_the_same_wavevector_of_this_cell": {"lower grain": 6.0, "upper grain": 4.0}, "change_in_the_resistance_on_every_other_k_point_percent": 1.2}, "PBEsol+SOC": {"specific_resistance_fOhm_m2": 0.653, "conductance_per_fOhm_m2": 0.8522, "perfect_crystal's_ballistic_conductance_per_fOhm_m2": {"lower grain": 1.95, "upper grain": 1.9}, "percent_of_channels_reflected": {"lower grain": 56.2, "upper grain": 55.1}, "percent_that_must_reflect_for_want_of_a_channel_at_the_same_wavevector_of_this_cell": {"lower grain": 6.0, "upper grain": 4.0}, "change_in_the_resistance_on_every_other_k_point_percent": 0.1}}, "its_range_across_methods_as_percent_of_their_mean": 7.2, "resistivity_that_one_such_boundary_across_a_line_every_10_nm_would_add_uOhm_cm": {"r²SCAN": 6.28, "PBEsol": 6.12, "LAK": 6.58, "PBEsol+SOC": 6.53}, "resistance_over_that_of_a_wall_that_scatters_every_electron_at_random": {"r²SCAN": 1.3, "PBEsol": 1.2, "LAK": 1.3, "PBEsol+SOC": 1.3}, "copper_by_the_same_methods": {"of": "the same boundary", "specific_resistance_fOhm_m2": {"r²SCAN": 0.194, "PBEsol": 0.192, "LAK": 0.199}, "this_one's_over_that": {"r²SCAN": 3.2, "PBEsol": 3.2, "LAK": 3.3}}, "another_form_of_this_boundary": {"about": "In r²SCAN, the next form, as the relaxation's mesh ranked them.", "energy_J_m2": 1.84, "specific_resistance_fOhm_m2": 0.635}, "the_boundary": {"about": "In r²SCAN, against the perfect crystal with as many atoms. An atom is disturbed if its dozen or so nearest neighbours lie, as a root mean square, over 0.27 Å from their places on either side.", "repeat's_area_A2": 96.7, "excess_volume_A3_per_A2": 0.41, "disturbed_atoms_per_nm2": 35.2, "thickness_of_their_layer_A": 5.6, "change_in_pairs_within_3.28_A_per_nm2": {"Ir–Ir": -24.8}, "shortest_distances_A": {"Ir–Ir": {"here": 2.39, "in_the_bulk": 2.72}}, "roomiest_hole's_distance_to_its_atoms_A": {"here": 2.2, "in_the_bulk": 1.92}}, "structure": {"repeat_in_the_plane_A": [[8.1564, 0.0, 0.0], [0.0, 11.851, 0.0]], "lower_crystal": {"fills_the_heights_below_A": 0.0, "vectors_A": [[4.0782, 5.9255, 0.0], [-4.0782, 5.9255, 0.0], [-0.4531, 4.678, 0.294]], "atoms_A": [["Ir", 4.305, 3.586, -0.147]]}, "atoms_between_A": [["Ir", 3.855, 8.262, 0.15], ["Ir", 7.933, 2.336, 0.15], ["Ir", 7.475, 7.021, 0.451], ["Ir", 3.397, 1.095, 0.451], ["Ir", 2.943, 5.774, 0.746], ["Ir", 7.021, 11.699, 0.746], ["Ir", 6.574, 4.525, 1.053], ["Ir", 2.495, 10.451, 1.053], ["Ir", 2.04, 3.278, 1.333], ["Ir", 6.118, 9.204, 1.333], ["Ir", 5.664, 2.026, 1.593], ["Ir", 1.586, 7.951, 1.593], ["Ir", 1.134, 0.778, 1.905], ["Ir", 5.212, 6.704, 1.905], ["Ir", 4.759, 11.381, 2.195], ["Ir", 0.681, 5.456, 2.195], ["Ir", 0.232, 10.135, 2.491], ["Ir", 4.31, 4.209, 2.491], ["Ir", 3.859, 8.883, 2.79], ["Ir", 7.937, 2.958, 2.79], ["Ir", 7.481, 7.636, 3.082], ["Ir", 3.403, 1.711, 3.082], ["Ir", 2.947, 6.381, 3.378], ["Ir", 7.026, 0.455, 3.378], ["Ir", 2.492, 11.074, 3.683], ["Ir", 6.571, 5.148, 3.683], ["Ir", 6.121, 9.82, 3.977], ["Ir", 2.043, 3.895, 3.977], ["Ir", 1.573, 8.549, 4.227], ["Ir", 5.651, 2.623, 4.227], ["Ir", 5.214, 7.324, 4.564], ["Ir", 1.136, 1.399, 4.564], ["Ir", 4.739, 0.144, 4.865], ["Ir", 0.661, 6.069, 4.865], ["Ir", 4.295, 4.843, 5.159], ["Ir", 0.217, 10.768, 5.159], ["Ir", 7.959, 3.574, 5.444], ["Ir", 3.881, 9.5, 5.444], ["Ir", 3.4, 2.334, 5.754], ["Ir", 7.479, 8.26, 5.754], ["Ir", 7.015, 1.078, 6.008], ["Ir", 2.937, 7.004, 6.008], ["Ir", 2.501, 11.729, 6.387], ["Ir", 6.58, 5.803, 6.387], ["Ir", 6.1, 10.435, 6.613], ["Ir", 2.022, 4.51, 6.613], ["Ir", 5.751, 3.347, 6.721], ["Ir", 1.673, 9.273, 6.721], ["Ir", 5.16, 7.909, 7.169], ["Ir", 1.082, 1.984, 7.169], ["Ir", 0.747, 6.751, 7.446], ["Ir", 4.825, 0.826, 7.446], ["Ir", 4.197, 5.413, 7.847], ["Ir", 0.119, 11.339, 7.847], ["Ir", 7.955, 4.295, 8.131], ["Ir", 3.877, 10.221, 8.132], ["Ir", 6.561, 9.127, 8.881], ["Ir", 2.483, 3.201, 8.881], ["Ir", 5.097, 3.072, 9.005], ["Ir", 1.018, 8.997, 9.005], ["Ir", 6.565, 0.941, 9.614], ["Ir", 2.487, 6.867, 9.614], ["Ir", 5.191, 6.969, 9.669], ["Ir", 1.113, 1.043, 9.669], ["Ir", 3.781, 0.923, 9.756], ["Ir", 7.859, 6.848, 9.756], ["Ir", 2.496, 10.599, 10.518], ["Ir", 6.575, 4.673, 10.518], ["Ir", 1.092, 4.704, 10.535], ["Ir", 5.17, 10.63, 10.536], ["Ir", 3.868, 4.763, 10.553], ["Ir", 7.947, 10.688, 10.553], ["Ir", 7.912, 2.525, 11.4], ["Ir", 3.834, 8.45, 11.4], ["Ir", 2.48, 2.527, 11.454], ["Ir", 6.558, 8.453, 11.454], ["Ir", 1.141, 8.414, 11.518], ["Ir", 5.219, 2.488, 11.518], ["Ir", 6.557, 0.327, 12.308], ["Ir", 2.479, 6.252, 12.308], ["Ir", 5.218, 6.271, 12.327], ["Ir", 1.14, 0.345, 12.327], ["Ir", 3.844, 0.318, 12.356], ["Ir", 7.922, 6.243, 12.356], ["Ir", 5.19, 9.996, 13.196], ["Ir", 1.112, 4.07, 13.196], ["Ir", 3.848, 4.09, 13.197], ["Ir", 7.926, 10.016, 13.197], ["Ir", 6.559, 4.064, 13.205], ["Ir", 2.481, 9.99, 13.205], ["Ir", 3.839, 7.817, 14.053], ["Ir", 7.917, 1.891, 14.053], ["Ir", 6.555, 7.827, 14.098], ["Ir", 2.477, 1.901, 14.098], ["Ir", 1.111, 7.806, 14.143], ["Ir", 5.19, 1.88, 14.143], ["Ir", 6.56, 11.565, 14.963], ["Ir", 2.482, 5.64, 14.963], ["Ir", 1.123, 11.563, 14.977], ["Ir", 5.201, 5.638, 14.977], ["Ir", 3.834, 11.561, 14.989], ["Ir", 7.912, 5.635, 14.989]], "upper_crystal": {"fills_the_heights_above_A": 15.411, "vectors_A": [[2.7188, 0.0, 0.0], [-1.3594, 5.9255, 0.0], [1.3594, -2.1831, 0.8821]], "atoms_A": [["Ir", 3.839, 11.567, 14.97]]}}, "run_times": ["r²SCAN relaxation of the bulk, in our DFT code (1 atoms): 6 s on 16 vCPUs (AMD EPYC).", "search for the boundary's low forms, on the learned potentials NEP89, PET-MAD-XS and PET-MAD, 3 runs: 1,891 to 1,943 s each on 32 vCPUs (AMD EPYC, Intel Xeon).", "r²SCAN relaxation of a form of the boundary, in our DFT code, 5 runs (202 to 208 atoms): 21 to 30 s each on one H100.", "r²SCAN single points of the grains' perfect crystals, in our DFT code, 2 runs (1 atoms): 8 to 16 s each on one H100.", "r²SCAN single point of the bicrystal, in our DFT code, 2 runs (202 to 204 atoms): 90 to 93 s each on one H100.", "PBEsol relaxation of the bulk, in our DFT code (1 atoms): 6 s on 16 vCPUs (AMD EPYC).", "PBEsol single point of the bicrystal, in our DFT code (204 atoms): 34 s on one H100.", "PBEsol single points of the grains' perfect crystals, in our DFT code (1 atoms): 12 s on one H100.", "RPBE relaxation of the bulk, in our DFT code (1 atoms): 9 s on 16 vCPUs (AMD EPYC).", "RPBE single point of the bicrystal, in our DFT code (204 atoms): 39 s on one H100.", "RPBE single points of the grains' perfect crystals, in our DFT code (1 atoms): 14 s on one H100.", "r²SCAN transmission in our DFT code, 2 runs (305 to 306 atoms): 281 to 284 s each on one H100.", "PBEsol transmission in our DFT code (306 atoms): 195 s on one H100.", "LAK transmission in our DFT code (306 atoms): 293 s on one H100.", "PBEsol+SOC transmission in our DFT code (306 atoms): 2,225 s on one H100."]}